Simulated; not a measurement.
{"formula": "FeO2H", "space_group": "Cmcm", "property": "electric field gradients and quadrupole couplings", "method": {"name": "r²SCAN+U (U = 2.5 eV on Fe)", "program": "dft", "known_error": "In our tests on 74 crystals, none a known magnet or with a U, 83 quadrupole couplings lay typically 10% from the measured ones, but small ones can be far off, and in four salts with nearly degenerate d orbitals Fe's Mössbauer splittings were mostly 1.6 to 3 times too large."}, "notes": ["The gradients are for atoms at rest. Vzz is the tensor's principal value of largest size. A coupling is the size of eQVzz/h, for the isotope's tabulated quadrupole moment Q (Stone, IAEA, INDC(NDS)-0833, 2021). A site's number counts its element's sites in the structure's order.", "The gradients are those of the magnetic state, whose order, uneven filling of the orbitals or slight distortion can give a site a gradient or an asymmetry that the structure's symmetry forbids. Where it makes a site's atoms differ, the largest is given. An NQR line leaves out the hyperfine field of that order, which would split it.", "Our tests had no ²H. Where water or a CH₃, NH₃ or NH₄ group turns, a measured coupling is an average, and can be far smaller.", "The remaining notes are on the crystal's structure and ground state.", "A real form can lie above another if it is made at high pressure or temperature. DFT can also misrank two forms, as r²SCAN puts rutile above anatase, and hcp Co above bcc.", "In our tests on oxides, the gap in r²SCAN with a U missed measured ones by 0.5 eV on average, and was about as often too wide as too narrow.", "r²SCAN+U can choose the wrong magnetic order, or give one to a crystal that really has none."], "values": {"sites": {"Fe": {"Vzz_1e21_V_per_m2": -2.76, "asymmetry": 0.77}, "O1": {"Vzz_1e21_V_per_m2": 2.6, "asymmetry": 0.02, "Vzz_axis": "towards a neighbouring Fe", "isotope": "17O", "quadrupole_coupling_size_MHz": 1.61, "highest_NQR_line_MHz": 0.483}, "O2": {"Vzz_1e21_V_per_m2": -2.04, "asymmetry": 0.34, "Vzz_axis": "along a", "isotope": "17O", "quadrupole_coupling_size_MHz": 1.27, "highest_NQR_line_MHz": 0.372}, "H": {"Vzz_1e21_V_per_m2": 0.35, "asymmetry": 0.17, "isotope": "2H", "quadrupole_coupling_size_MHz": 0.024, "highest_NQR_line_MHz": 0.019}}}, "structure": {"cell": {"a": 3.066, "b": 11.876, "c": 3.866}, "sites": [["Fe", "4c", 0, 0.3275, 0.25], ["O", "4c", 0, 0.7073, 0.25], ["O", "4c", 0, 0.9389, 0.25], ["H", "4a", 0, 0, 0]], "relaxed_in": "r²SCAN+U (U = 2.5 eV on Fe)", "starting_structure": "a calculated one from the Materials Project"}, "ground_state": {"method": "r²SCAN+U", "program": "dft", "energy_above_hull_meV_per_atom": 60, "magnetic_order": "antiferromagnetic"}, "notes_on_the_results": {"notes": ["By Löwdin's projections, O1's p orbital along the axis of Vzz holds 1.69 electrons, and the two across it 1.76 each on average; O2's p orbital along the axis of Vzz holds 1.80 electrons, and the two across it 1.67 each on average. These counts move charge from anions to cations, so they compare only between sites with like neighbours, and to about 0.03 electron. In our tests an imbalance of under 0.2 electron followed the gradient poorly.", "The remaining notes are on the crystal's structure and ground state.", "The crystal lies 60 meV per atom above another structure of this formula, a measured one (COD 2211652) in space group Pnma."]}, "run_times": {"this_property": ["r²SCAN+U single point with electric field gradients (16 atoms, 288 k-points, spin-polarised): 14 s on 16 vCPUs (AMD EPYC).", "r²SCAN+U single point (16 atoms, 288 k-points, spin-polarised): 17 s on 16 vCPUs (AMD EPYC).", "Together these used 8.3 vCPU-minutes."]}}